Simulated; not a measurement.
{"formula": "Ba2SrRuO6", "space_group": "I4/m", "property": "relaxed structure and formation energy", "method": {"name": "r²SCAN", "program": "dft", "known_error": "On oxides and halides in our tests, it missed measured formation enthalpies by 0.07 eV per atom and volumes by 1% on average. Its competing phases and elements may have used one too. Put on one zero, their energies agreed within 0.13 meV per atom in nine of ten, but about one magnetic run in fifty ended in another state."}, "notes": ["A learned potential took the relaxation's first steps, and DFT finished it. No distortion of lower symmetry was looked for, except any that an order of spins or orbitals brings, so the crystal may be unstable against one.", "The hull is built from a list of measured and predicted phases of these elements, in the same method. Most of those were relaxed by a learned potential and then loosely by DFT, which in a few left the potential's cell as it was.", "In our tests the cohesive energies of 22 transition metals missed by 0.4 eV per atom on average, and a compound carries its elements' errors in proportion.", "The states at the Fermi level are averaged over about 0.1 eV.", "A label such as O1 counts that element's sites, in the structure's order.", "The formation energy is relative to bcc Ba, fcc Sr (ferromagnetic in r²SCAN, unlike the real metal; the moments lower that metal by about 8 meV per Sr atom), hcp Ru and O₂ molecules.", "Without a U, r²SCAN can turn an insulating oxide or halide with moments into a metal.", "The calculation leaves out spin–orbit coupling, which is strong on Ru, and can change or remove the moments, and with them the order and any gap.", "r²SCAN can give a metal moments that are too large, or that the real one lacks, and can choose the wrong order."], "caution": "Some of these results are doubtful; see the notes after them.", "structure": {"cell": {"a": 5.974, "c": 8.695}, "sites": [["Ba", "4d", 0, 0.5, 0.25], ["Sr", "2a", 0, 0, 0], ["Ru", "2b", 0, 0, 0.5], ["O", "4e", 0, 0, 0.276], ["O", "8h", 0.2307, 0.3293, 0]], "relaxed_in": "r²SCAN", "before_relaxation": {"source": "a guess, made by putting other elements into another crystal's structure, and relaxing or resizing it with learned potentials", "space_group": "I4/m", "cell": {"a": 5.994, "c": 8.642}, "sites": [["Ba", "4d", 0, 0.5, 0.25], ["Sr", "2a", 0, 0, 0], ["Ru", "2b", 0, 0, 0.5], ["O", "4e", 0, 0, 0.277], ["O", "8h", 0.2298, 0.3287, 0]]}}, "values": {"formation_energy_eV_per_atom": -2.347, "energy_above_hull_meV_per_atom": 2, "cohesive_energy_eV_per_atom": 5.27, "band_gap_eV": 0.0, "states_at_fermi_level_per_eV_per_atom": 0.53, "unenhanced_sommerfeld_coefficient_mJ_per_K2_per_mol_of_atoms": 1.24, "density_g_per_cm3": 5.99, "volume_Å3_per_atom": 15.51, "magnetic_order": "ferromagnetic", "kind_of_order_is_decided_in_this_method": false, "net_moment_μB_per_formula_unit": 2.0, "dimensions_of_bonding": 3, "is_polar": false, "nearest_neighbours_Å": {"Ru–O": 1.9, "Sr–O": 2.4, "Ba–O": 2.77}, "neighbours": {"Ba": "12 O (4 at 2.77, 4 at 3.00 and 4 at 3.34 Å) [distorted BaO₁₂ cuboctahedron]", "Sr": "6 O at 2.40 Å [SrO₆ octahedron]", "Ru": "6 O (4 at 1.90 and 2 at 1.95 Å) [RuO₆ octahedron]", "O1": "1 Ru at 1.95 Å, 1 Sr at 2.40 Å and 4 Ba at 3.00 Å", "O2": "1 Ru at 1.90 Å, 1 Sr at 2.40 Å and 4 Ba (2 at 2.77 and 2 at 3.34 Å)"}, "shortest_distances_of_other_pairs_Å": {"Ba–Sr": 3.69, "Ba–Ru": 3.69}, "lowest_mixture_of_other_formulas": [{"formula": "Ba3SrRu2O9", "space_group": "C2/c", "share_of_atoms": 0.75, "formation_energy_eV_per_atom": -2.318, "structure_is_from": "the Materials Project"}, {"formula": "BaO2", "space_group": "I4/mmm", "share_of_atoms": 0.15, "formation_energy_eV_per_atom": -2.087, "structure_is_from": "the Materials Project"}, {"formula": "SrO", "space_group": "Fm-3m", "share_of_atoms": 0.1, "formation_energy_eV_per_atom": -2.976, "structure_is_from": "the Materials Project"}], "energy_above_that_mixture_meV_per_atom": 2}, "notes_on_the_results": {"notes": ["Through its 12 O, Ba shares faces with 6 Ba, 4 Sr and 4 Ru, and corners with 12 Ba. Through its 6 O, Sr shares faces with 8 Ba, and corners with 6 Ru. Through its 6 O, Ru shares faces with 8 Ba, and corners with 6 Sr.", "Another structure of this formula, one built by analogy with a form of Ba₂SrReO₆, in space group R-3, lies 1 meV per atom above the crystal, which counts as a tie, and has nearly the same volume.", "The relaxed crystal is itself among the listed phases, one built by analogy with a form of Ba₂SrOsO₆.", "The magnetic order is undecided, since the lowest states are too close to rank with confidence.", "The Ru ions lie on a symmetry axis and, by a rough count from the net moment, may have their d level partly filled. Uniform strains that split it led to no clearly lower state, but no run started from a Jahn–Teller distortion that alternates from ion to ion. So r²SCAN could have missed a gap that needs such a distortion, or an order of the orbitals or charges."]}, "run_times": {"relaxation_and_ground_state": ["The learned potential PET-MAD, first guess at the structure, which DFT may not use (10 atoms): 11 s on 4 vCPUs (Intel Xeon).", "r²SCAN single point, 8 runs: from 10 s (10 atoms, 4×4×4 k-mesh, spin-polarised) to 17 s (20 atoms, 64 k-points, spin-polarised, light settings) on 4 vCPUs (AMD EPYC), summing to 1.7 min.", "r²SCAN single point, 4 runs (spin-polarised): from 8 s (20 atoms, 64 k-points, light settings) to 15 s (20 atoms, 288 k-points) on 16 vCPUs (AMD EPYC), summing to 49 s.", "r²SCAN relaxation, 2 runs (spin-polarised, 5 steps): 14 s (10 atoms, 245 k-points) and 31 s (20 atoms, 288 k-points) on 16 vCPUs (AMD EPYC).", "r²SCAN single point with band energies, 3 runs (10 atoms, 576 k-points, spin-polarised): from 15 s (bands at 11 k-points) to 27 s (bands at 20 k-points) on 16 vCPUs, summing to 68 s.", "Together these used 51 vCPU-minutes."]}}